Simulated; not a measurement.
{"material": "amorphous Al₈₀Hf₂₀ oxynitride with 8% N", "family": "amorphous high-κ oxides", "design": {"base": "Al", "second": "Hf", "second_percent": 20, "third": null, "third_percent": 0, "fourth": null, "fourth_percent": 0, "nitrogen": 8}, "nominal_atomic_percent": {"Al": 31.52, "Hf": 7.88, "N": 4.85, "O": 55.76}, "method": "One cell of this glass, which learned potentials quenched from the melt and DFT then relaxed. One cell's values scatter about the glass's. Springs kept the hot anions from pairing. So fast a quench leaves more disorder than a real glass has, and the composition may really crystallise or unmix. VASP then calculated the cells in r²SCAN+rVV10 at one k-point, without spin. A cell counts as relaxed if no force is over 0.15 eV/Å. A learned potential proposes how the ions follow a strain or a field, and directions in which it slides are pinned. That can leave one cell's modulus a fifth too high. The moduli are Voigt's averages, an upper bound. Neighbours are counted within 1.32 times the cation's usual distance to its three nearest anions, and their means are over the cations. The mean bond length averages each kind of bond's median. The formation energy is from the elements' crystals and molecules, whose runs had their own cutoff and k-meshes, with no correction. The electrons' responses are plain r²SCAN's. The spectrum is of independent electrons on a finer mesh, with the empty bands raised by HSE06's shift. Tauc's line is fitted where α is 30,000 to 200,000 per cm, and no gap is given where it ends well below the cells' lowest transitions. The index is at 633 nm, from ε∞ in a finite field, with that spectrum's dispersion.", "check_against_measurements": {"summary": "Against measurements on dense films and bulk glasses of oxides and oxynitrides, this method's mean error, and its root-mean-square error in a change, were: density 1% low and 5% (45 cases); Young's modulus 18% low and 21% (29 cases); index 1% high and 3% (34 cases); dielectric constant κ 3% low and 37% (76 cases); Tauc gap 13% low and 23% (31 cases, and 1 with no value). Over amorphous materials of all sorts, they were 1% high and 2% for 50 bond lengths, and 1% high and 13% for 53 coordination numbers. No formation energy or thermal conductivity was compared.", "properties": {"density": {"bar": "met", "least_change_taken_as_resolved": "12%"}, "Young's modulus": {"bar": "missed, with an error in a change of 21% (23% among films), against a bar of 11% and 64% for predicting no change", "least_change_taken_as_resolved": "26%"}, "refractive index": {"bar": "missed, with an error in a change of 4.1% among films, against a bar of 3.5% and 19% for predicting no change", "least_change_taken_as_resolved": "7%"}, "dielectric constant κ": {"bar": "missed, with an error in a change of 37% (45% among films), against a bar of 15% and 90% for predicting no change", "least_change_taken_as_resolved": "57%"}, "Tauc gap": {"bar": "missed, with an error in a change of 23%, against a bar of 9% and 39% for predicting no change", "least_change_taken_as_resolved": "26%"}, "mean bond length": {"bar": "missed, with an error in a change of 2.7% among films, against a bar of 2% and 22% for predicting no change", "least_change_taken_as_resolved": "4%"}, "mean coordination number": {"bar": "missed, with an error in a change of 13% (15% among films), against a bar of 10% and 69% for predicting no change", "least_change_taken_as_resolved": "17%"}}}, "atoms_in_the_cell": {"Al": 31, "Hf": 8, "N": 5, "O": 55}, "density_g_per_cm3": 5.041, "youngs_modulus_gpa": 184.448, "mean_coordination": 5.0, "mean_bond_length_angstrom": 1.911, "formation_energy_ev_per_atom": -3.163, "static_dielectric_constant": 12.234, "refractive_index": 1.858, "tauc_gap_ev": 4.429, "bulk_modulus_gpa": 137.288, "shear_modulus_gpa": 72.271, "electronic_dielectric_constant": 3.374, "hse06_gap_between_levels_at_gamma_ev": 4.677, "failures": [], "structure_from_the_learned_potential": {"cubic_cell_side_angstrom": 10.213, "positions_angstrom": {"Al": [[4.387, 5.391, 0.597], [6.874, 1.393, 5.145], [8.696, 3.712, 5.203], [2.599, 8.61, 5.296], [1.166, 9.937, 2.6], [0.848, 6.294, 6.435], [7.761, 2.63, 9.559], [4.599, 0.391, 6.37], [3.468, 6.174, 8.364], [1.536, 2.46, 1.301], [5.955, 3.679, 2.928], [7.862, 6.582, 3.936], [6.226, 7.636, 1.234], [3.586, 7.885, 2.51], [7.099, 8.454, 6.593], [8.767, 9.014, 2.08], [4.745, 9.141, 8.689], [4.245, 2.886, 4.746], [5.394, 2.999, 7.626], [9.853, 2.13, 6.936], [1.249, 4.079, 4.064], [6.755, 0.021, 0.501], [4.745, 2.421, 0.393], [2.655, 1.663, 8.688], [1.844, 1.341, 4.995], [6.673, 5.551, 8.695], [0.569, 7.21, 3.414], [1.764, 8.789, 8.291], [4.546, 0.41, 2.662], [2.398, 3.729, 6.942], [5.56, 8.618, 4.207]], "Hf": [[8.354, 5.146, 1.168], [8.851, 7.562, 8.843], [1.252, 5.531, 1.148], [10.147, 4.376, 8.601], [9.507, 9.39, 5.418], [9.769, 0.224, 9.614], [5.778, 5.682, 5.776], [8.916, 1.77, 2.576]], "N": [[2.457, 3.116, 5.219], [6.576, 7.433, 5.043], [0.23, 1.081, 1.139], [8.803, 8.968, 7.331], [5.338, 2.04, 6.069]], "O": [[9.971, 3.887, 6.493], [4.71, 6.746, 1.611], [7.182, 6.466, 0.103], [5.045, 3.924, 1.304], [5.522, 9.204, 7.067], [0.389, 0.901, 5.905], [7.638, 0.241, 2.019], [9.733, 6.203, 7.564], [3.877, 7.905, 4.336], [5.155, 0.086, 4.485], [7.051, 5.136, 2.657], [9.827, 5.775, 2.47], [1.49, 0.29, 8.646], [7.673, 7.624, 2.397], [4.997, 5.643, 9.202], [3.343, 8.029, 8.672], [7.819, 5.174, 5.074], [8.127, 3.076, 1.107], [4.061, 0.546, 8.261], [5.819, 8.834, 10.057], [0.719, 3.728, 0.185], [9.328, 7.527, 4.504], [7.036, 6.992, 7.742], [9.836, 3.248, 3.873], [3.0, 9.584, 2.223], [1.592, 7.965, 6.654], [1.335, 2.662, 7.848], [9.324, 2.287, 8.634], [1.106, 5.774, 4.758], [1.881, 5.308, 7.606], [6.317, 4.446, 7.287], [5.946, 2.703, 9.281], [7.713, 0.872, 9.562], [9.53, 0.052, 3.482], [2.141, 6.819, 2.463], [2.979, 2.156, 0.21], [1.721, 1.322, 3.257], [7.541, 9.937, 5.255], [1.838, 3.94, 2.38], [2.925, 0.087, 5.797], [8.48, 8.945, 0.237], [1.255, 8.834, 4.239], [5.306, 0.933, 1.071], [7.191, 2.485, 3.694], [0.426, 8.439, 9.309], [8.08, 4.424, 9.191], [5.072, 4.413, 4.356], [4.55, 2.195, 3.162], [8.217, 2.205, 6.056], [9.907, 5.977, 10.074], [5.391, 8.872, 2.455], [0.225, 8.444, 2.04], [4.13, 6.125, 6.721], [2.787, 5.669, 10.087], [3.691, 3.178, 7.985]]}}, "structure_relaxed_by_dft": {"cubic_cell_side_angstrom": 10.192, "positions_angstrom": {"Al": [[4.375, 5.372, 0.597], [6.848, 1.369, 5.126], [8.668, 3.689, 5.176], [2.592, 8.594, 5.291], [1.161, 9.916, 2.558], [0.816, 6.286, 6.417], [7.736, 2.618, 9.539], [4.591, 0.397, 6.367], [3.456, 6.155, 8.351], [1.537, 2.438, 1.342], [5.949, 3.685, 2.922], [7.859, 6.561, 3.924], [6.222, 7.609, 1.233], [3.592, 7.872, 2.505], [7.099, 8.454, 6.584], [8.749, 9.006, 2.087], [4.726, 9.121, 8.673], [4.24, 2.885, 4.732], [5.381, 2.999, 7.615], [9.831, 2.132, 6.911], [1.256, 4.085, 4.056], [6.746, 0.002, 0.497], [4.727, 2.409, 0.395], [2.635, 1.668, 8.672], [1.842, 1.341, 4.96], [6.664, 5.533, 8.675], [0.579, 7.195, 3.41], [1.744, 8.773, 8.284], [4.557, 0.409, 2.647], [2.393, 3.743, 6.928], [5.565, 8.61, 4.201]], "Hf": [[8.354, 5.121, 1.153], [8.822, 7.528, 8.848], [1.252, 5.522, 1.155], [10.136, 4.36, 8.584], [9.514, 9.367, 5.418], [9.728, 0.211, 9.558], [5.787, 5.681, 5.769], [8.895, 1.764, 2.57]], "N": [[2.451, 3.114, 5.207], [6.582, 7.426, 5.035], [0.222, 1.046, 1.128], [8.792, 8.966, 7.349], [5.328, 2.046, 6.059]], "O": [[9.947, 3.889, 6.465], [4.704, 6.724, 1.609], [7.185, 6.454, 0.095], [5.04, 3.911, 1.303], [5.508, 9.185, 7.055], [0.401, 0.908, 5.888], [7.613, 0.251, 2.022], [9.692, 6.183, 7.551], [3.878, 7.904, 4.332], [5.194, 0.107, 4.472], [7.047, 5.136, 2.644], [9.814, 5.763, 2.477], [1.461, 0.299, 8.593], [7.664, 7.608, 2.398], [4.991, 5.628, 9.186], [3.323, 8.008, 8.647], [7.802, 5.157, 5.06], [8.089, 3.049, 1.107], [4.038, 0.543, 8.249], [5.802, 8.798, 10.031], [0.667, 3.715, 0.234], [9.328, 7.497, 4.519], [7.021, 6.972, 7.712], [9.824, 3.244, 3.854], [2.998, 9.569, 2.22], [1.558, 7.965, 6.64], [1.321, 2.686, 7.85], [9.294, 2.275, 8.608], [1.122, 5.772, 4.747], [1.858, 5.313, 7.595], [6.319, 4.431, 7.274], [5.927, 2.697, 9.267], [7.684, 0.863, 9.53], [9.498, 0.041, 3.483], [2.149, 6.811, 2.465], [2.958, 2.158, 0.214], [1.7, 1.339, 3.217], [7.545, 9.905, 5.273], [1.865, 3.945, 2.383], [2.933, 0.097, 5.757], [8.438, 8.934, 0.247], [1.255, 8.83, 4.227], [5.293, 0.917, 1.052], [7.185, 2.5, 3.697], [0.413, 8.421, 9.311], [8.064, 4.41, 9.186], [5.067, 4.411, 4.349], [4.548, 2.187, 3.15], [8.208, 2.185, 6.03], [9.898, 5.97, 10.053], [5.384, 8.848, 2.446], [0.219, 8.417, 2.038], [4.112, 6.083, 6.708], [2.776, 5.646, 10.059], [3.677, 3.174, 7.972]]}}, "run_times": ["melt and quench on the learned potential PET-MAD-S 1.6 (with VASP's single points, to correct its pressure), 6 runs (99 to 104 atoms): 5,919 to 6,550 s each on 4 vCPUs (AMD EPYC).", "r²SCAN+rVV10 relaxation in VASP, 6 runs (99 to 104 atoms): 188 to 451 s each on 16 vCPUs (AMD EPYC, Intel Xeon).", "r²SCAN response to a field in VASP, 4 runs (99 to 104 atoms): 1,017 to 1,227 s each on 16 vCPUs (AMD EPYC).", "r²SCAN+rVV10 force constants in VASP, 4 runs (99 to 104 atoms): 610 to 734 s each on 16 vCPUs (AMD EPYC, Intel Xeon).", "r²SCAN+rVV10 elastic constants in VASP, 6 runs (99 to 104 atoms): 638 to 1,518 s each on 16 vCPUs (AMD EPYC, Intel Xeon).", "HSE06 levels in VASP, 4 runs (99 to 104 atoms): 127 to 190 s each on 16 vCPUs (AMD EPYC, Intel Xeon).", "r²SCAN optical spectrum in VASP, 4 runs (99 to 104 atoms): 456 to 903 s each on 16 vCPUs (AMD EPYC, Intel Xeon)."]}